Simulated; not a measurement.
{"material": "amorphous Ge₉₃Zn₇ oxide", "family": "optical oxide films and glasses", "design": {"base": "Ge", "second": "Zn", "second_percent": 7, "third": null, "third_percent": 0, "fourth": null, "fourth_percent": 0}, "nominal_atomic_percent": {"Ge": 31.74, "O": 65.87, "Zn": 2.39}, "method": "The learned potential PET-MAD-S 1.6 cooled 6 melts of about 100 atoms (starting temperature 3200 to 3800 K) at 70 to 83 K/ps, with its pressure corrected to DFT's, to 45% of their starting temperature, and then to 300 K in a few ps. r²SCAN+rVV10 then relaxed each glass's atoms and volume at 0 K. Springs kept the hot anions from pairing. So fast a quench leaves more disorder than a real glass has, and the composition may really crystallise or unmix. VASP then calculated the cells in r²SCAN+rVV10 at one k-point, without spin. A cell counts as relaxed if no force is over 0.15 eV/Å. A learned potential proposes how the ions follow a strain or a field, and directions in which it slides are pinned. That can leave one cell's modulus a fifth too high. The moduli are Voigt's averages, an upper bound. Neighbours are counted within 1.32 times the cation's usual distance to its three nearest anions, and their means are over the cations. The mean bond length averages each kind of bond's median. The formation energy is from the elements' crystals and molecules, whose runs had their own cutoff and k-meshes, with no correction. The electrons' responses are plain r²SCAN's. The spectrum is of independent electrons on a finer mesh, with the empty bands raised by HSE06's shift. Tauc's line is fitted where α is 30,000 to 200,000 per cm, and no gap is given where it ends well below the cells' lowest transitions. The index is at 633 nm, from ε∞ in a finite field, with that spectrum's dispersion.", "check_against_measurements": {"summary": "Against measurements on dense films and bulk glasses of oxides and oxynitrides, this method's mean error, and its root-mean-square error in a change, were: density 1% low and 5% (45 cases); Young's modulus 18% low and 21% (29 cases); index 1% high and 3% (34 cases); dielectric constant κ 3% low and 37% (76 cases); Tauc gap 13% low and 23% (31 cases, and 1 with no value). Over amorphous materials of all sorts, they were 1% high and 2% for 50 bond lengths, and 1% high and 13% for 53 coordination numbers. No formation energy or thermal conductivity was compared.", "properties": {"density": {"bar": "met", "least_change_taken_as_resolved": "12%"}, "Young's modulus": {"bar": "missed, with an error in a change of 21% (23% among films), against a bar of 11% and 64% for predicting no change", "least_change_taken_as_resolved": "26%"}, "refractive index": {"bar": "missed, with an error in a change of 4.1% among films, against a bar of 3.5% and 19% for predicting no change", "least_change_taken_as_resolved": "7%"}, "dielectric constant κ": {"bar": "missed, with an error in a change of 37% (45% among films), against a bar of 15% and 90% for predicting no change", "least_change_taken_as_resolved": "57%"}, "Tauc gap": {"bar": "missed, with an error in a change of 23%, against a bar of 9% and 39% for predicting no change", "least_change_taken_as_resolved": "26%"}, "mean bond length": {"bar": "missed, with an error in a change of 2.7% among films, against a bar of 2% and 22% for predicting no change", "least_change_taken_as_resolved": "4%"}, "mean coordination number": {"bar": "missed, with an error in a change of 13% (15% among films), against a bar of 10% and 69% for predicting no change", "least_change_taken_as_resolved": "17%"}}}, "density_g_per_cm3": {"mean": 3.745, "standard_error": 0.05, "cells": 6}, "youngs_modulus_gpa": {"mean": 45.388, "standard_error": 0.67, "cells": 6}, "refractive_index": {"mean": 1.639, "standard_error": 0.006, "cells": 4}, "static_dielectric_constant": {"mean": 6.086, "standard_error": 0.049, "cells": 4}, "tauc_gap_ev": {"mean": 4.805, "standard_error": 0.067, "cells": 4}, "mean_coordination": {"mean": 4.059, "standard_error": 0.033, "cells": 6}, "mean_bond_length_angstrom": {"mean": 1.771, "standard_error": 0.004, "cells": 6}, "formation_energy_ev_per_atom": {"mean": -1.705, "standard_error": 0.001, "cells": 6}, "reuss_lower_bound_on_youngs_modulus_gpa": 37.089, "neighbours": {"Ge": {"O": {"number": 4.063, "median_distance_angstrom": 1.754}}, "O": {"Ge": {"number": 1.959, "median_distance_angstrom": 1.754}, "Zn": {"number": 0.142, "median_distance_angstrom": 2.003}}, "Zn": {"O": {"number": 4.0, "median_distance_angstrom": 2.003}}}, "spectrum": {"note": "Near and below the gap it includes the defect states that so fast a quench leaves.", "photon_energy_ev": [3.8, 4.3, 4.8, 5.3, 5.8, 6.3, 6.8, 7.3, 7.8], "epsilon_2": [0.0, 0.008, 0.04, 0.168, 0.38, 0.765, 1.134, 1.325, 1.541]}, "notes_on_the_results": {"remarks": ["HSE06's highest filled and lowest empty levels at Γ, which may be a defect's, lie 4.38, 4.15, 4.27, 4.32 eV apart in the cells. It puts the six levels on each side of the gap 1.33 eV further apart, on average, than r²SCAN does.", "Tauc's line is fitted to the cells' mean r²SCAN spectrum of independent electrons, raised by that much, where α is 30,000 to 200,000 cm⁻¹. α first reaches 10,000 cm⁻¹ at 5.05 eV and 100,000 cm⁻¹ at 6.15 eV.", "The cells' own indices are 1.652, 1.645, 1.634, 1.624, and those cells' mean density is 3.679 g/cm³."]}, "run_times": ["melt and quench on the learned potential PET-MAD-S 1.6 (with VASP's single points, to correct its pressure), 6 runs (99 to 100 atoms): 5,684 to 7,539 s each on 4 vCPUs (AMD EPYC).", "r²SCAN+rVV10 relaxation in VASP, 6 runs (99 to 100 atoms): 1,471 to 3,508 s each on 16 vCPUs (AMD EPYC, Intel Xeon).", "r²SCAN response to a field in VASP, 4 runs (99 to 100 atoms): 1,955 to 4,357 s each on 16 vCPUs (AMD EPYC, Intel Xeon).", "r²SCAN response to a field in VASP (again, by damped steps, as the Born charges had missed their sum rule) (100 atoms): 9,575 s on 16 vCPUs (AMD EPYC).", "r²SCAN+rVV10 force constants in VASP, 4 runs (99 to 100 atoms): 1,395 to 2,209 s each on 16 vCPUs (AMD EPYC).", "r²SCAN+rVV10 elastic constants in VASP, 6 runs (99 to 100 atoms): 2,573 to 4,827 s each on 16 vCPUs (AMD EPYC, Intel Xeon).", "HSE06 levels in VASP, 4 runs (99 to 100 atoms): 332 to 660 s each on 16 vCPUs (AMD EPYC, Intel Xeon).", "r²SCAN optical spectrum in VASP, 4 runs (99 to 100 atoms): 1,130 to 1,898 s each on 16 vCPUs (AMD EPYC, Intel Xeon)."]}